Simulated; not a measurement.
{"formula": "Ba2Mg2Ag", "space_group": "C2/c", "property": "plasma frequency and Fermi velocity", "method": {"name": "r²SCAN", "program": "The DFT code and BoltzTraP2 26.3.1", "known_error": "In our tests on 28 metals, its plasma frequencies missed the measured ones by 13% in the median and were mostly too high, most of all in the magnets Fe and FeSn, at 1.7 and 2.6 times the measured."}, "notes": ["BoltzTraP2 interpolated the bands from 3693 irreducible k-points. The sums over the Fermi surface are at 300 K, without spin–orbit coupling. The plasma frequency is Drude's, unscreened. All electrons are taken to have one mean free path λ, which isn't calculated. Correlations that make electrons heavier are left out.", "These are the figures of the magnetic order that is given, and can change much with that order."], "caution": "The crystal's structure or ground state is in some doubt; see the notes after the results.", "structure": {"cell": {"a": 12.447, "b": 7.495, "c": 8.038, "beta": 109.32}, "sites": [["Ba", "8f", 0.1647, 0.0814, 0.1395], ["Mg", "8f", 0.0848, 0.3856, 0.4555], ["Ag", "4e", 0, 0.693, 0.25]], "relaxed_in": "r²SCAN", "starting_structure": "a calculated one from the Alexandria database"}, "values": {"plasma_frequency_eV": 2.16, "rms_fermi_velocity_1e5_m_per_s": 2.61, "resistivity_times_mean_free_path_1e-16_ohm_m2": 30.8, "lowest_plasma_frequency_eV": 1.81, "highest_plasma_frequency_eV": 2.64, "resistivity_times_mean_free_path_along_best_axis_1e-16_ohm_m2": 22.8, "resistivity_times_mean_free_path_along_worst_axis_1e-16_ohm_m2": 39.4, "spin_polarisation_of_current_percent": -10}, "ground_state": {"method": "r²SCAN", "program": "dft", "energy_above_hull_meV_per_atom": 63, "magnetic_order": "ferromagnetic", "kind_of_order_is_decided_in_this_method": false}, "notes_on_the_results": {"notes": ["The plasma frequency is 2.64 eV at 21° from c, 1.92 at 3° from [101] and 1.81 along b, with a root mean square of 2.16.", "The resistivity times λ is 22.8 × 10⁻¹⁶ Ω m² at 19° from [10−1], 35.4 at 7° from [101] and 39.4 along b, with a harmonic mean of 30.8.", "The mean plasma frequency is 1.45 eV for the majority spin and 1.60 eV for the minority spin, which add in squares. In these sums the two spins have 0.51 and 0.41 states per eV and atom, with root-mean-square velocities of 2.37 and 2.89 × 10⁵ m/s. With one relaxation time, the current's spin polarisation is 10%, in favour of the minority spin.", "The remaining notes are on the crystal's structure and ground state.", "The magnetic order is undecided, since a rougher run with opposed spins, which are slight within the atomic spheres, ended near or below parallel spins and wasn't followed up. DFT often gives a metal weak moments that the real one lacks, so this one's may not be real."]}, "run_times": {"this_property": ["r²SCAN single point with band energies, 14 runs (10 atoms, 288 k-points, spin-polarised): from 50 s (bands at 160 k-points) to 2.5 min (bands at 739 k-points) on 16 vCPUs (AMD EPYC), summing to 20 min.", "BoltzTraP2, band interpolation and Boltzmann transport, 4 runs (10 atoms, 12 bands): from 3 s (66 irreducible k-points) to 7 s (1,207 irreducible k-points) on 4 vCPUs (AMD EPYC), summing to 17 s.", "BoltzTraP2, band interpolation and Boltzmann transport (10 atoms, 12 bands, 3,693 irreducible k-points): 46 s on 32 vCPUs (AMD EPYC).", "Together these used 5.6 vCPU-hours."]}}